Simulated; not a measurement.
{"subject": "Diffusion of P along the Σ11 (332)[1-10] symmetric tilt boundary of Mo (bcc)", "series": ["Solutes and the host's own atoms diffusing along the Σ11 (332)[1-10] symmetric tilt boundary of Mo (bcc), in which the moving element changes", "Diffusion of P along grain boundaries of Mo (bcc), in which the boundary changes", "Diffusion of P along the Σ11 (332)[1-10] symmetric tilt boundary of metals, in which the host changes"], "method": "Plane-wave PAW r²SCAN, at a cutoff of 450 eV, with no spin–orbit coupling, zero-point energy, tunnelling or entropy. The periodic cell has 152 sites and one defect, 10.3 Å from its images. Its size is fixed, as are the atoms at its second boundary, 13.0 Å away. The perfect crystal's cell has 128 sites, and meshes that are about as dense. A learned potential proposed the defect's forms and the hops between them, some of several atoms at once, within about 4.5 Å of the boundary. An optimiser of ours then relaxed on r²SCAN's forces the forms that might be lowest, and the forms and saddles of the lowest routes, aiming at 0.03 eV/Å, on 4 k-points and with a Gaussian smearing of 0.25 eV. Those runs had no spin. It passed by those of the host's hops that the potential, corrected by the case's DFT results, put about 0.3 eV or more under their route's top. Hops in which atoms pass from site to site in a ring round the cell were left out. Each relaxed hop was traced from end to end, in steps that move no atom by more than about 1 Å, so a short one may have no points but its ends and its top. No frequencies were calculated. Each energy is a single point on 24 k-points, with a search for lower electronic states, extrapolated from a smearing of 0.15 eV. There the program solves a few k-points and interpolates to the rest, and the search's trials take a coarser mesh. The other methods are such single points on r²SCAN's deciding structures, on 24 k-points, scaled to their own volume of Mo: PBEsol (300 eV, lengths × 0.9932) and RPBE (300 eV, lengths × 1.008). Lengths, charges and moments are r²SCAN's. A route is a chain of hops that carries P on without end, at least partly along the named direction, and its migration barrier is its highest point over that defect's lowest form. A guest and its vacancy or extra atom travel together, within about half the cell's width, so routes on which they part are left out. Each activation energy counts from the lowest state in its own cell, so where the boundary binds the mover it can have a higher one than the crystal and still carry more. An activation energy adds the cost of forming that defect from the lowest state of P in the same cell, with the host's atoms taken from or given to the perfect crystal.", "known_errors": "In random cases without a gap, a second search, twice as hard and on another potential, changed the easiest direction's value by 0.03 eV on average (2% of the mean value), and by over 0.1 eV in 4 of 32, and the other direction's by 0.02 eV on average (1% of the mean value), and by over 0.1 eV in 3 of 32. In tests, mostly of metals' grain boundaries, a new search in a cell of about twice the area changed the easiest direction's value by 0.15 eV on average (8% of the mean value), and by over 0.1 eV in 7 of 12, and the other direction's by 0.13 eV on average (6% of the mean value), and by over 0.1 eV in 3 of 11. One ordered boundary or interface at 0 K isn't a real one, which is more disordered and has many routes.", "lab_check": "This sort missed its lab check, of activation energies in metals. Differences between guests in one metal were off by 0.41 eV, or 148% of their measured size. Differences between metals' self-diffusion were off by 0.50 eV, or 54% of their measured size. Most guests' measurements are of the triple product, which includes segregation, and were compared with the route's top over the guest in the perfect crystal. The median of three of our higher-energy boundaries stood for a polycrystal. Each was taken in its easiest direction, though a real polycrystal needs the harder ones too.", "clean_boundary": {"method": "r²SCAN", "crystal": "bcc", "sigma": 11, "disorientation_deg": 50.48, "energy_J_m2": 1.934, "excess_volume_A": 0.22, "work_of_separation_J_m2": 4.58, "roomiest_hole_radius_A": 2.0, "roomiest_hole_radius_in_the_bulk_A": 1.76, "repeat_in_coincidence_cells": 1, "found_by": "A search of 5,443 trials on interatomic potentials, ranked by the learned PET-MAD, varied the grains' slide, the boundary's number of atoms and its repeat, at the crystal's composition. r²SCAN relaxed the lowest candidates, and this is the lowest of those that ended soundly, or the simplest that ties with it. Another form lies within 3% of its energy."}, "in_the_perfect_crystal": [{"defect": "P on a site", "searched": {"PET-MAD": {"starts": 5, "forms": 1}, "r²SCAN": {"forms": 1}}, "forms": [{"form": "A", "P": {"neighbours_A": {"Mo": [2.72, 2.72, 2.72, 2.72, 2.72, 2.72, 2.72, 2.72, 3.14, 3.14, 3.14, 3.14, 3.14, 3.14]}, "next_atom_beyond_those_A": 4.45, "Voronoi_volume_A3": 15.5, "from_the_nearest_Mo_site_A": 0.0, "Bader_charge_e": -1.04}, "over_the_lowest_form_eV": {"r²SCAN": 0.0}}], "lowest_form_over_the_lowest_state_of_P_here_eV": {"r²SCAN": 0.0, "PBEsol": 0.0, "RPBE": 0.0}}, {"defect": "P in place of Mo, with one Mo vacancy", "searched": {"PET-MAD": {"starts": 25, "forms": 6, "paths": 16}, "r²SCAN": {"forms": 2, "paths": 2}}, "forms": [{"form": "A", "P": {"neighbours_A": {"Mo": [2.65, 2.65, 2.66, 2.78, 2.78, 2.79, 2.88, 2.99, 2.99, 3.0, 3.25, 3.25, 3.25]}, "next_atom_beyond_those_A": 4.29, "Voronoi_volume_A3": 17.2, "from_the_nearest_Mo_site_A": 0.19, "Bader_charge_e": -0.99}, "emptiest_Mo_site_before_it_was_emptied": {"neighbours_A": {"Mo": [2.73, 2.73, 2.73, 2.73, 2.73, 2.73, 2.73, 2.73, 3.15, 3.15, 3.15, 3.15, 3.15, 3.15]}, "next_atom_beyond_those_A": 4.46, "Voronoi_volume_A3": 15.6}, "nearest_atom_to_that_site_now_A": 2.54, "P_to_that_A": 2.54, "over_the_lowest_form_eV": {"r²SCAN": 0.0}}, {"form": "B", "P": {"neighbours_A": {"Mo": [2.66, 2.66, 2.66, 2.66, 2.76, 2.76, 2.77, 2.77, 3.12, 3.13, 3.13, 3.13, 3.23]}, "next_atom_beyond_those_A": 4.37, "Voronoi_volume_A3": 15.7, "from_the_nearest_Mo_site_A": 0.08, "Bader_charge_e": -1.08}, "emptiest_Mo_site_before_it_was_emptied": {"neighbours_A": {"Mo": [2.73, 2.73, 2.73, 2.73, 2.73, 2.73, 2.73, 2.73, 3.15, 3.15, 3.15, 3.15, 3.15, 3.15]}, "next_atom_beyond_those_A": 4.46, "Voronoi_volume_A3": 15.6}, "nearest_atom_to_that_site_now_A": 2.7, "P_to_that_A": 3.07, "over_the_lowest_form_eV": {"r²SCAN": 0.15}}], "lowest_form_over_the_lowest_state_of_P_here_eV": {"r²SCAN": 2.67, "PBEsol": 2.69, "RPBE": 2.44}, "main_hops": [{"hop": 1, "between_forms": ["A", "A"], "atoms_that_move_A": [["P", 2.36]], "P_at_the_top": {"neighbours_A": {"Mo": [2.58, 2.58, 2.58, 2.58, 2.58, 2.59]}, "next_atom_beyond_those_A": 3.43, "Voronoi_volume_A3": 18.7, "Bader_charge_e": -0.85}, "top_over_its_two_ends_eV": {"r²SCAN": [0.28, 0.28]}, "top_over_the_lowest_form_eV": {"r²SCAN": 0.28}}, {"hop": 2, "between_forms": ["A", "B"], "atoms_that_move_A": [["Mo", 2.67]], "Mo_at_the_top": {"neighbours_A": {"Mo": [2.62, 2.62, 2.72, 2.73, 2.74], "P": [2.62]}, "next_atom_beyond_those_A": 3.14, "Voronoi_volume_A3": 19.2, "Bader_charge_e": 0.23}, "top_over_its_two_ends_eV": {"r²SCAN": [1.37, 1.22]}, "top_over_the_lowest_form_eV": {"r²SCAN": 1.37}}], "lowest_route_in_any_direction": {"hops_in_a_repeat": 5, "repeat_A": 2.74, "highest_hop": 2, "migration_barrier_eV": {"r²SCAN": 1.37, "PBEsol": 1.21, "RPBE": 1.18}}}, {"defect": "P as an interstitial, or on a site beside an interstitial Mo atom", "searched": {"PET-MAD": {"starts": 39, "forms": 2, "paths": 25}, "r²SCAN": {"forms": 1, "paths": 1}}, "forms": [{"form": "A", "P": {"neighbours_A": {"Mo": [2.16, 2.16, 2.31, 2.31, 2.31, 2.31]}, "next_atom_beyond_those_A": 3.55, "Voronoi_volume_A3": 11.5, "from_the_nearest_Mo_site_A": 1.58, "Bader_charge_e": -1.06}, "over_the_lowest_form_eV": {"r²SCAN": 0.0}}], "lowest_form_over_the_lowest_state_of_P_here_eV": {"r²SCAN": 3.84, "PBEsol": 4.06, "RPBE": 3.55}, "main_hops": [{"hop": 1, "between_forms": ["A", "A"], "atoms_that_move_A": [["P", 1.57]], "P_at_the_top": {"neighbours_A": {"Mo": [2.19, 2.2, 2.2, 2.21, 2.74, 2.76, 2.78, 2.81]}, "next_atom_beyond_those_A": 3.65, "Voronoi_volume_A3": 12.1, "Bader_charge_e": -0.94}, "top_over_its_two_ends_eV": {"r²SCAN": [0.38, 0.38]}, "top_over_the_lowest_form_eV": {"r²SCAN": 0.38}}], "lowest_route_in_any_direction": {"hops_in_a_repeat": 2, "repeat_A": 3.15, "highest_hop": 1, "migration_barrier_eV": {"r²SCAN": 0.38, "PBEsol": 0.3, "RPBE": 0.31}}}], "at_the_boundary": [{"defect": "P on a site", "searched": {"PET-MAD": {"starts": 23, "forms": 7}, "r²SCAN": {"forms": 1}}, "forms": [{"form": "A", "P": {"height_A": 0.67, "neighbours_A": {"Mo": [2.46, 2.48, 2.53, 2.62, 2.65, 2.66, 2.87, 2.88, 2.9, 2.91]}, "next_atom_beyond_those_A": 3.26, "Voronoi_volume_A3": 14.5, "from_the_nearest_Mo_site_A": 0.29, "Bader_charge_e": -1.13}, "over_the_lowest_form_eV": {"r²SCAN": 0.0}}], "lowest_form_over_the_lowest_state_of_P_here_eV": {"r²SCAN": 0.14, "PBEsol": 0.15, "RPBE": 0.21}}, {"defect": "P in place of Mo, with one Mo vacancy", "searched": {"PET-MAD": {"starts": 188, "forms": 173, "paths": 338}, "r²SCAN": {"forms": 15, "paths": 13, "further_tops_looked_at": 4}}, "forms": [{"form": "A", "P": {"height_A": 0.69, "neighbours_A": {"Mo": [2.41, 2.48, 2.49, 2.65, 2.66, 2.67, 2.86, 2.87, 2.92, 2.93]}, "next_atom_beyond_those_A": 3.2, "Voronoi_volume_A3": 14.5, "from_the_nearest_Mo_site_A": 0.23, "Bader_charge_e": -1.17}, "emptiest_Mo_site_before_it_was_emptied": {"height_A": 0.65, "neighbours_A": {"Mo": [2.53, 2.55, 2.66, 2.66, 2.66, 2.92, 2.92, 3.0, 3.0, 3.01, 3.01, 3.11]}, "next_atom_beyond_those_A": 4.18, "Voronoi_volume_A3": 15.6}, "nearest_atom_to_that_site_now_A": 2.23, "P_to_that_A": 3.15, "over_the_lowest_form_eV": {"r²SCAN": 0.0}}, {"form": "B", "P": {"height_A": 0.69, "neighbours_A": {"Mo": [2.41, 2.49, 2.5, 2.65, 2.65, 2.86, 2.86, 2.93, 2.94, 2.98]}, "next_atom_beyond_those_A": 3.18, "Voronoi_volume_A3": 14.9, "from_the_nearest_Mo_site_A": 0.07, "Bader_charge_e": -1.15}, "emptiest_Mo_site_before_it_was_emptied": {"height_A": 0.65, "neighbours_A": {"Mo": [2.53, 2.55, 2.66, 2.66, 2.66, 2.92, 2.92, 3.0, 3.0, 3.01, 3.01, 3.11]}, "next_atom_beyond_those_A": 4.18, "Voronoi_volume_A3": 15.6}, "nearest_atom_to_that_site_now_A": 2.3, "P_to_that_A": 2.88, "over_the_lowest_form_eV": {"r²SCAN": 0.32}}, {"form": "C", "P": {"height_A": 0.67, "neighbours_A": {"Mo": [2.47, 2.47, 2.52, 2.57, 2.63, 2.65, 2.87, 2.88, 2.89, 2.9]}, "next_atom_beyond_those_A": 3.24, "Voronoi_volume_A3": 14.3, "from_the_nearest_Mo_site_A": 0.29, "Bader_charge_e": -1.12}, "emptiest_Mo_site_before_it_was_emptied": {"height_A": 1.87, "neighbours_A": {"Mo": [2.53, 2.66, 2.67, 2.68, 2.71, 2.71, 2.81, 2.81, 3.09, 3.09, 3.11, 3.15]}, "next_atom_beyond_those_A": 3.78, "Voronoi_volume_A3": 15.5}, "nearest_atom_to_that_site_now_A": 2.09, "P_to_that_A": 5.06, "over_the_lowest_form_eV": {"r²SCAN": 0.81}}, {"form": "D", "P": {"height_A": 0.67, "neighbours_A": {"Mo": [2.47, 2.48, 2.52, 2.6, 2.64, 2.65, 2.84, 2.9, 2.92]}, "next_atom_beyond_those_A": 3.21, "Voronoi_volume_A3": 15.3, "from_the_nearest_Mo_site_A": 0.24, "Bader_charge_e": -1.14}, "emptiest_Mo_site_before_it_was_emptied": {"height_A": 2.46, "neighbours_A": {"Mo": [2.71, 2.71, 2.72, 2.73, 2.74, 2.74, 2.78, 3.01, 3.01, 3.15, 3.16, 3.16, 3.25, 3.43]}, "next_atom_beyond_those_A": 4.18, "Voronoi_volume_A3": 16.5}, "nearest_atom_to_that_site_now_A": 2.6, "P_to_that_A": 2.95, "over_the_lowest_form_eV": {"r²SCAN": 1.3}}, {"form": "E", "P": {"height_A": 2.54, "neighbours_A": {"Mo": [2.59, 2.61, 2.64, 2.67, 2.69, 2.73, 2.87, 2.91, 3.03, 3.1, 3.14]}, "next_atom_beyond_those_A": 3.56, "Voronoi_volume_A3": 16.4, "from_the_nearest_Mo_site_A": 0.09, "Bader_charge_e": -1.07}, "emptiest_Mo_site_before_it_was_emptied": {"height_A": 0.65, "neighbours_A": {"Mo": [2.53, 2.55, 2.66, 2.66, 2.66, 2.92, 2.92, 3.0, 3.0, 3.01, 3.01, 3.11]}, "next_atom_beyond_those_A": 4.18, "Voronoi_volume_A3": 15.6}, "nearest_atom_to_that_site_now_A": 2.33, "P_to_that_A": 3.06, "over_the_lowest_form_eV": {"r²SCAN": 1.39}}, {"form": "F", "P": {"height_A": 0.66, "neighbours_A": {"Mo": [2.47, 2.49, 2.52, 2.54, 2.64, 2.66, 2.86, 2.88, 2.9, 2.91]}, "next_atom_beyond_those_A": 3.26, "Voronoi_volume_A3": 14.4, "from_the_nearest_Mo_site_A": 0.32, "Bader_charge_e": -1.13}, "emptiest_Mo_site_before_it_was_emptied": {"height_A": 2.46, "neighbours_A": {"Mo": [2.71, 2.71, 2.72, 2.73, 2.74, 2.74, 2.78, 3.01, 3.01, 3.15, 3.16, 3.16, 3.25, 3.43]}, "next_atom_beyond_those_A": 4.18, "Voronoi_volume_A3": 16.5}, "nearest_atom_to_that_site_now_A": 2.46, "P_to_that_A": 5.45, "over_the_lowest_form_eV": {"r²SCAN": 1.56}}, {"form": "G", "P": {"height_A": 1.33, "neighbours_A": {"Mo": [2.46, 2.52, 2.56, 2.66, 2.81, 2.89, 2.92, 2.97]}, "next_atom_beyond_those_A": 3.32, "Voronoi_volume_A3": 17.7, "from_the_nearest_Mo_site_A": 1.17, "Bader_charge_e": -0.98}, "emptiest_Mo_site_before_it_was_emptied": {"height_A": 0.65, "neighbours_A": {"Mo": [2.53, 2.55, 2.66, 2.66, 2.66, 2.92, 2.92, 3.0, 3.0, 3.01, 3.01, 3.11]}, "next_atom_beyond_those_A": 4.18, "Voronoi_volume_A3": 15.6}, "nearest_atom_to_that_site_now_A": 2.35, "P_to_that_A": 2.37, "over_the_lowest_form_eV": {"r²SCAN": 1.59}}, {"form": "H", "P": {"height_A": 2.55, "neighbours_A": {"Mo": [2.6, 2.61, 2.66, 2.66, 2.7, 2.7, 2.74, 2.75, 3.08, 3.11, 3.12]}, "next_atom_beyond_those_A": 3.67, "Voronoi_volume_A3": 16.1, "from_the_nearest_Mo_site_A": 0.09, "Bader_charge_e": -1.06}, "emptiest_Mo_site_before_it_was_emptied": {"height_A": 0.96, "neighbours_A": {"Mo": [2.66, 2.66, 2.78, 2.81, 2.81, 2.87, 3.0, 3.0, 3.24, 3.24, 3.25, 3.25, 3.25, 3.43]}, "next_atom_beyond_those_A": 3.78, "Voronoi_volume_A3": 17.8}, "nearest_atom_to_that_site_now_A": 2.27, "P_to_that_A": 2.84, "over_the_lowest_form_eV": {"r²SCAN": 1.89}}], "lowest_form_over_the_lowest_state_of_P_here_eV": {"r²SCAN": 1.22, "PBEsol": 1.29, "RPBE": 1.24}, "main_hops": [{"hop": 1, "between_forms": ["B", "A"], "atoms_that_move_A": [["P", 3.11]], "P_at_the_top": {"height_A": 0.1, "neighbours_A": {"Mo": [2.3, 2.33, 2.41, 2.5]}, "next_atom_beyond_those_A": 2.99, "Voronoi_volume_A3": 17.6, "Bader_charge_e": -0.9}, "top_over_its_two_ends_eV": {"r²SCAN": [1.11, 1.43]}, "top_over_the_lowest_form_eV": {"r²SCAN": 1.43}}, {"hop": 2, "between_forms": ["C", "D"], "atoms_that_move_A": [["Mo", 2.57]], "Mo_at_the_top": {"height_A": 2.01, "neighbours_A": {"Mo": [2.54, 2.66, 2.68, 2.68, 2.74, 2.98, 3.03, 3.17]}, "next_atom_beyond_those_A": 3.31, "Voronoi_volume_A3": 19.4, "Bader_charge_e": 0.04}, "top_over_its_two_ends_eV": {"r²SCAN": [1.0, 0.51]}, "top_over_the_lowest_form_eV": {"r²SCAN": 1.81}}, {"hop": 3, "between_forms": ["C", "F"], "atoms_that_move_A": [["Mo", 2.37]], "Mo_at_the_top": {"height_A": 1.96, "neighbours_A": {"Mo": [2.56, 2.63, 2.66, 2.7, 2.79, 3.0, 3.01]}, "next_atom_beyond_those_A": 3.27, "Voronoi_volume_A3": 19.6, "Bader_charge_e": 0.06}, "top_over_its_two_ends_eV": {"r²SCAN": [1.07, 0.31]}, "top_over_the_lowest_form_eV": {"r²SCAN": 1.88}}, {"hop": 4, "between_forms": ["D", "G"], "atoms_that_move_A": [["P", 2.28]], "P_at_the_top": {"height_A": 0.92, "neighbours_A": {"Mo": [2.38, 2.38, 2.45, 2.54, 2.57]}, "next_atom_beyond_those_A": 2.98, "Voronoi_volume_A3": 18.4, "Bader_charge_e": -0.93}, "top_over_its_two_ends_eV": {"r²SCAN": [0.6, 0.31]}, "top_over_the_lowest_form_eV": {"r²SCAN": 1.9}}, {"hop": 5, "between_forms": ["E", "H"], "atoms_that_move_A": [["Mo", 2.11]], "Mo_at_the_top": {"height_A": 0.72, "neighbours_A": {"P": [2.57], "Mo": [2.63, 2.73, 2.74, 2.83, 2.9, 2.93]}, "next_atom_beyond_those_A": 3.25, "Voronoi_volume_A3": 19.9, "Bader_charge_e": 0.24}, "top_over_its_two_ends_eV": {"r²SCAN": [0.69, 0.19]}, "top_over_the_lowest_form_eV": {"r²SCAN": 2.08}}], "lowest_route_along_[1-10]": {"hops_in_a_repeat": 8, "repeat_A": {"[1-10]": 4.46, "[11-3]": 0.0}, "highest_hop": 5, "migration_barrier_eV": {"r²SCAN": 2.08, "PBEsol": 1.98, "RPBE": 1.86}}, "lowest_route_along_[11-3]": {"hops_in_a_repeat": 22, "repeat_A": {"[1-10]": 0.0, "[11-3]": 5.22}, "highest_hop": 3, "migration_barrier_eV": {"r²SCAN": 1.88, "PBEsol": 1.81, "RPBE": 1.7}}}, {"defect": "P as an interstitial, or on a site beside an interstitial Mo atom", "searched": {"PET-MAD": {"starts": 141, "forms": 63, "paths": 1139}, "r²SCAN": {"forms": 13, "paths": 17, "further_tops_looked_at": 42}}, "forms": [{"form": "A", "P": {"height_A": 0.67, "neighbours_A": {"Mo": [2.29, 2.3, 2.41, 2.63, 2.63, 2.64, 2.64, 2.77, 2.77]}, "next_atom_beyond_those_A": 3.35, "Voronoi_volume_A3": 13.1, "from_the_nearest_Mo_site_A": 1.75, "Bader_charge_e": -1.11}, "over_the_lowest_form_eV": {"r²SCAN": 0.0}}, {"form": "B", "P": {"height_A": 0.75, "neighbours_A": {"Mo": [2.26, 2.3, 2.39, 2.62, 2.62, 2.7, 2.71, 2.71, 2.71]}, "next_atom_beyond_those_A": 3.29, "Voronoi_volume_A3": 13.0, "from_the_nearest_Mo_site_A": 1.81, "Bader_charge_e": -1.11}, "over_the_lowest_form_eV": {"r²SCAN": 0.02}}, {"form": "C", "P": {"height_A": 0.69, "neighbours_A": {"Mo": [2.29, 2.29, 2.4, 2.63, 2.63, 2.64, 2.64, 2.76, 2.77]}, "next_atom_beyond_those_A": 3.29, "Voronoi_volume_A3": 13.1, "from_the_nearest_Mo_site_A": 1.78, "Bader_charge_e": -1.1}, "over_the_lowest_form_eV": {"r²SCAN": 0.05}}, {"form": "D", "P": {"height_A": 2.09, "neighbours_A": {"Mo": [2.28, 2.29, 2.41, 2.6, 2.6, 2.72, 2.72, 2.76, 2.76]}, "next_atom_beyond_those_A": 3.38, "Voronoi_volume_A3": 13.3, "from_the_nearest_Mo_site_A": 1.26, "Bader_charge_e": -1.1}, "host_atoms_well_off_their_sites": 2, "over_the_lowest_form_eV": {"r²SCAN": 0.33}}, {"form": "E", "P": {"height_A": 2.98, "neighbours_A": {"Mo": [2.38, 2.42, 2.48, 2.53, 2.54, 2.73, 2.74]}, "next_atom_beyond_those_A": 3.04, "Voronoi_volume_A3": 14.7, "from_the_nearest_Mo_site_A": 1.18, "Bader_charge_e": -1.06}, "Mo_atom_farthest_off_a_site": {"height_A": 3.02, "neighbours_A": {"P": [2.38], "Mo": [2.47, 2.52, 2.52, 2.67, 2.75, 2.99, 3.0]}, "next_atom_beyond_those_A": 3.09, "Voronoi_volume_A3": 15.3, "from_the_nearest_Mo_site_A": 1.33}, "P_to_that_A": 2.38, "host_atoms_well_off_their_sites": 3, "over_the_lowest_form_eV": {"r²SCAN": 1.75}}, {"form": "F", "P": {"height_A": 3.16, "neighbours_A": {"Mo": [2.33, 2.38, 2.42, 2.57, 2.58, 2.61, 2.64, 2.79]}, "next_atom_beyond_those_A": 3.18, "Voronoi_volume_A3": 13.6, "from_the_nearest_Mo_site_A": 0.77, "Bader_charge_e": -1.11}, "Mo_atom_farthest_off_a_site": {"height_A": 1.25, "neighbours_A": {"Mo": [2.39, 2.55, 2.57, 2.58, 2.65, 2.71, 2.86, 2.97, 2.99, 3.08, 3.17]}, "next_atom_beyond_those_A": 3.52, "Voronoi_volume_A3": 14.9, "from_the_nearest_Mo_site_A": 1.42}, "P_to_that_A": 4.06, "host_atoms_well_off_their_sites": 2, "over_the_lowest_form_eV": {"r²SCAN": 1.98}}, {"form": "G", "P": {"height_A": 3.41, "neighbours_A": {"Mo": [2.48, 2.51, 2.56, 2.59, 2.62, 2.64, 2.66, 2.75, 2.96, 2.96, 3.12]}, "next_atom_beyond_those_A": 3.84, "Voronoi_volume_A3": 14.1, "from_the_nearest_Mo_site_A": 0.29, "Bader_charge_e": -1.12}, "Mo_atom_farthest_off_a_site": {"height_A": 1.72, "neighbours_A": {"Mo": [2.46, 2.51, 2.53, 2.57, 2.69, 2.91, 2.97, 3.0, 3.08]}, "next_atom_beyond_those_A": 3.12, "Voronoi_volume_A3": 15.9, "from_the_nearest_Mo_site_A": 1.38}, "P_to_that_A": 3.96, "host_atoms_well_off_their_sites": 4, "over_the_lowest_form_eV": {"r²SCAN": 2.65}}], "lowest_form_over_the_lowest_state_of_P_here_eV": {"r²SCAN": 0.0, "PBEsol": 0.0, "RPBE": 0.0}, "main_hops": [{"hop": 1, "between_forms": ["D", "A"], "atoms_that_move_A": [["P", 2.9], ["Mo", 0.98], ["Mo", 0.87]], "P_at_the_top": {"height_A": 1.53, "neighbours_A": {"Mo": [2.22, 2.31, 2.36, 2.42, 2.46]}, "next_atom_beyond_those_A": 2.8, "Voronoi_volume_A3": 14.0, "Bader_charge_e": -0.97}, "top_over_its_two_ends_eV": {"r²SCAN": [1.27, 1.6]}, "top_over_the_lowest_form_eV": {"r²SCAN": 1.6}}, {"hop": 2, "between_forms": ["A", "D"], "atoms_that_move_A": [["P", 2.75], ["Mo", 1.57], ["Mo", 1.11], ["Mo", 0.87]], "P_at_the_top": {"height_A": 1.16, "neighbours_A": {"Mo": [2.25, 2.27, 2.34, 2.34]}, "next_atom_beyond_those_A": 2.7, "Voronoi_volume_A3": 14.2, "Bader_charge_e": -0.97}, "top_over_its_two_ends_eV": {"r²SCAN": [1.65, 1.32]}, "top_over_the_lowest_form_eV": {"r²SCAN": 1.65}}, {"hop": 3, "between_forms": ["D", "E"], "atoms_that_move_A": [["P", 1.68], ["Mo", 1.4], ["Mo", 1.09]], "P_at_the_top": {"height_A": 2.66, "neighbours_A": {"Mo": [2.32, 2.41, 2.45, 2.49, 2.57, 2.71, 2.72]}, "next_atom_beyond_those_A": 3.2, "Voronoi_volume_A3": 14.6, "Bader_charge_e": -1.08}, "top_over_its_two_ends_eV": {"r²SCAN": [1.47, 0.05]}, "top_over_the_lowest_form_eV": {"r²SCAN": 1.8}}, {"hop": 4, "between_forms": ["F", "G"], "atoms_that_move_A": [["Mo", 1.47], ["Mo", 1.22]], "Mo_at_the_top": {"height_A": 1.54, "neighbours_A": {"Mo": [2.41, 2.44, 2.61, 2.76, 2.76, 2.86, 2.86, 2.95]}, "next_atom_beyond_those_A": 3.31, "Voronoi_volume_A3": 16.2, "Bader_charge_e": -0.07}, "top_over_its_two_ends_eV": {"r²SCAN": [0.82, 0.15]}, "top_over_the_lowest_form_eV": {"r²SCAN": 2.8}}], "lowest_route_along_[1-10]": {"hops_in_a_repeat": 6, "repeat_A": {"[1-10]": 4.46, "[11-3]": 0.0}, "highest_hop": 4, "migration_barrier_eV": {"r²SCAN": 2.8, "PBEsol": 2.64, "RPBE": 2.59}}, "lowest_route_along_[11-3]": {"hops_in_a_repeat": 4, "repeat_A": {"[1-10]": 0.0, "[11-3]": 5.23}, "highest_hop": 2, "migration_barrier_eV": {"r²SCAN": 1.65, "PBEsol": 1.61, "RPBE": 1.49}}}], "result": {"in the perfect crystal": {"carried_in_r²SCAN_by": "P in place of Mo, with one Mo vacancy", "activation_energy_eV": {"r²SCAN": 4.04, "PBEsol": 3.9, "RPBE": 3.62}}, "along [1-10]": {"carried_in_r²SCAN_by": "P as an interstitial, or on a site beside an interstitial Mo atom", "activation_energy_eV": {"r²SCAN": 2.8, "PBEsol": 2.64, "RPBE": 2.59}}, "along [11-3]": {"carried_in_r²SCAN_by": "P as an interstitial, or on a site beside an interstitial Mo atom", "activation_energy_eV": {"r²SCAN": 1.65, "PBEsol": 1.61, "RPBE": 1.49}}, "segregation_energy_eV_negative_if_bound": {"r²SCAN": -1.43, "PBEsol": -1.2, "RPBE": -1.32}, "easiest_top_over_the_lowest_state_in_the_perfect_crystal_eV": {"r²SCAN": 0.22, "PBEsol": 0.41, "RPBE": 0.17}, "easiest_direction_less_the_perfect_crystal_eV": {"r²SCAN": -2.39, "PBEsol": -2.29, "RPBE": -2.12}, "agreement": "The methods agree on the sign. In r²SCAN, PBEsol and RPBE the activation energy is lower along the boundary. They span 0.27 eV, or 11% of the largest.", "with_the_segregation_energy_counted": {"about": "That difference plus the segregation energy is the change in the activation energy of the flux of P, while it's dilute and in equilibrium with the perfect crystal. A strongly bound one soon fills its sites, and then gains less.", "easiest_direction_less_the_perfect_crystal_eV": {"r²SCAN": -3.82, "PBEsol": -3.49, "RPBE": -3.44}, "agreement": "The methods agree on the sign. In r²SCAN, PBEsol and RPBE that flux has a lower activation energy along the boundary. They span 0.38 eV, or 10% of the largest."}, "log10_rates": {"about": "The common logarithm of (kT/h) exp(−E/kT), per second, with that activation energy as E. The prefactor is assumed, and entropies and correlation are left out, so it may be off by a few powers of ten.", "at_100_C": {"easiest direction": {"r²SCAN": -9.4, "PBEsol": -8.9, "RPBE": -7.2, "spread": 2.2}, "perfect crystal": {"r²SCAN": -41.7, "PBEsol": -39.8, "RPBE": -36.0, "spread": 5.7}}, "at_400_C": {"easiest direction": {"r²SCAN": 0.8, "PBEsol": 1.1, "RPBE": 2.0, "spread": 1.2}, "perfect crystal": {"r²SCAN": -17.1, "PBEsol": -16.1, "RPBE": -14.0, "spread": 3.1}}}}, "structures": {"of": "P as an interstitial, or on a site beside an interstitial Mo atom, at the boundary, relaxed in r²SCAN", "cell_A": [[8.9117, 5.225, 0.0], [-8.9117, 5.225, 0.0], [0.0, 0.0, 25.9668]], "boundary_at_z_A": 12.98, "symbols": "Mo Mo Mo Mo Mo Mo Mo Mo Mo Mo Mo Mo Mo Mo Mo Mo Mo Mo Mo Mo Mo Mo Mo Mo Mo Mo Mo Mo Mo Mo Mo Mo Mo Mo Mo Mo Mo Mo Mo Mo Mo Mo Mo Mo Mo Mo Mo Mo Mo Mo Mo Mo Mo Mo Mo Mo Mo Mo Mo Mo Mo Mo Mo Mo Mo Mo Mo Mo Mo Mo Mo Mo Mo Mo Mo Mo Mo Mo Mo Mo Mo Mo Mo Mo Mo Mo Mo Mo Mo Mo Mo Mo Mo Mo Mo Mo Mo Mo Mo Mo Mo Mo Mo Mo Mo Mo Mo Mo Mo Mo Mo Mo Mo Mo Mo Mo Mo Mo Mo Mo Mo Mo Mo Mo Mo Mo Mo Mo Mo Mo Mo Mo Mo Mo Mo Mo Mo Mo Mo Mo Mo Mo Mo Mo Mo Mo Mo Mo Mo Mo Mo Mo P", "lowest_form_A": [[-4.46, 6.32, 0.65], [-2.23, 10.14, 0.96], [-4.46, 8.68, 1.87], [-4.46, 6.07, 24.1], [-2.23, 7.52, 25.01], [-4.46, 8.94, 25.31], [0.0, 1.1, 0.65], [2.23, 4.91, 0.96], [0.0, 3.46, 1.87], [0.0, 0.85, 24.1], [2.23, 2.3, 25.01], [0.0, 3.71, 25.31], [0.0, 6.32, 0.65], [2.23, 10.14, 0.96], [0.0, 8.68, 1.87], [0.0, 6.07, 24.1], [2.23, 7.52, 25.01], [0.0, 8.94, 25.31], [4.46, 6.32, 0.65], [6.68, 10.14, 0.96], [4.46, 8.68, 1.87], [4.46, 6.07, 24.1], [6.68, 7.52, 25.01], [4.46, 8.94, 25.31], [-2.23, 7.26, 2.44], [-4.46, 5.82, 3.14], [-2.23, 9.64, 3.77], [-4.46, 8.21, 4.47], [-2.23, 6.79, 5.12], [-4.46, 5.36, 5.8], [-2.22, 9.17, 6.45], [-4.47, 7.74, 7.13], [-2.23, 6.31, 7.8], [-4.47, 10.14, 8.45], [-2.22, 8.72, 9.04], [-4.46, 7.29, 9.78], [-2.22, 5.83, 10.46], [-4.5, 9.68, 11.1], [-2.23, 8.39, 11.54], [-4.4, 6.78, 12.34], [-4.33, 9.3, 13.65], [-2.22, 5.09, 13.58], [-4.44, 6.9, 14.92], [-2.23, 8.48, 15.73], [-4.47, 9.84, 16.18], [-2.23, 5.99, 16.82], [-4.46, 7.45, 17.53], [-2.23, 8.9, 18.25], [-4.46, 10.31, 18.84], [-2.23, 6.5, 19.5], [-4.47, 7.93, 20.18], [-2.23, 9.37, 20.86], [-4.46, 5.57, 21.49], [-2.23, 7.0, 22.2], [-4.46, 8.41, 22.83], [-2.23, 9.86, 23.53], [2.23, 2.04, 2.44], [0.0, 0.6, 3.14], [2.23, 4.41, 3.77], [0.0, 2.98, 4.48], [2.23, 1.57, 5.12], [0.0, 0.14, 5.8], [2.23, 3.94, 6.47], [0.0, 2.52, 7.14], [2.23, 1.09, 7.81], [0.0, 4.89, 8.47], [2.23, 3.46, 9.17], [0.02, 2.06, 9.81], [2.27, 0.62, 10.52], [-0.01, 4.43, 11.12], [2.27, 2.94, 11.96], [0.02, 1.54, 12.33], [0.1, 4.02, 13.64], [2.16, 0.23, 13.9], [0.02, 1.69, 14.89], [2.27, 3.13, 15.43], [-0.01, 4.58, 16.14], [2.24, 0.78, 16.78], [0.01, 2.23, 17.49], [2.23, 3.65, 18.14], [0.0, 5.08, 18.82], [2.23, 1.28, 19.5], [0.0, 2.72, 20.16], [2.23, 4.14, 20.84], [0.0, 0.35, 21.49], [2.23, 1.78, 22.2], [0.0, 3.19, 22.82], [2.23, 4.64, 23.52], [2.23, 7.26, 2.44], [0.0, 5.82, 3.14], [2.23, 9.64, 3.77], [0.0, 8.21, 4.47], [2.23, 6.79, 5.12], [0.0, 5.36, 5.8], [2.23, 9.17, 6.47], [0.02, 7.74, 7.13], [2.23, 6.32, 7.81], [0.02, 10.14, 8.46], [2.24, 8.69, 9.17], [0.01, 7.29, 9.78], [2.19, 5.84, 10.52], [0.06, 9.67, 11.1], [2.19, 8.17, 11.96], [-0.05, 6.78, 12.34], [-0.12, 9.3, 13.65], [2.3, 5.45, 13.9], [-0.01, 6.9, 14.92], [2.19, 8.36, 15.43], [0.02, 9.84, 16.18], [2.22, 6.0, 16.78], [0.01, 7.45, 17.53], [2.23, 8.87, 18.14], [0.01, 10.31, 18.84], [2.23, 6.51, 19.5], [0.01, 7.93, 20.18], [2.23, 9.37, 20.84], [-0.0, 5.57, 21.49], [2.23, 7.0, 22.2], [0.0, 8.41, 22.83], [2.23, 9.86, 23.52], [6.68, 7.26, 2.44], [4.46, 5.82, 3.14], [6.68, 9.64, 3.77], [4.46, 8.21, 4.48], [6.69, 6.8, 5.12], [4.45, 5.37, 5.8], [6.68, 9.17, 6.46], [4.46, 7.74, 7.14], [6.68, 6.34, 7.8], [4.46, 10.12, 8.47], [6.69, 8.68, 9.16], [4.45, 7.29, 9.81], [6.69, 5.88, 10.49], [4.48, 9.66, 11.12], [6.69, 8.16, 11.97], [4.44, 6.76, 12.33], [4.35, 9.25, 13.64], [6.69, 5.6, 13.98], [4.44, 6.91, 14.89], [6.68, 8.35, 15.41], [4.46, 9.81, 16.15], [6.68, 6.03, 16.83], [4.45, 7.45, 17.49], [6.68, 8.87, 18.15], [4.46, 10.3, 18.82], [6.68, 6.53, 19.5], [4.45, 7.94, 20.17], [6.68, 9.37, 20.84], [4.45, 5.57, 21.49], [6.68, 7.01, 22.2], [4.46, 8.42, 22.83], [6.68, 9.86, 23.53], [-2.22, 7.5, 13.65]], "top_of_the_easiest_route_A": [[-4.46, 6.32, 0.65], [-2.23, 10.14, 0.96], [-4.46, 8.68, 1.87], [-4.46, 6.07, 24.1], [-2.23, 7.52, 25.01], [-4.46, 8.94, 25.31], [0.0, 1.1, 0.65], [2.23, 4.91, 0.96], [0.0, 3.46, 1.87], [0.0, 0.85, 24.1], [2.23, 2.3, 25.01], [0.0, 3.71, 25.31], [0.0, 6.32, 0.65], [2.23, 10.14, 0.96], [0.0, 8.68, 1.87], [0.0, 6.07, 24.1], [2.23, 7.52, 25.01], [0.0, 8.94, 25.31], [4.46, 6.32, 0.65], [6.68, 10.14, 0.96], [4.46, 8.68, 1.87], [4.46, 6.07, 24.1], [6.68, 7.52, 25.01], [4.46, 8.94, 25.31], [-2.23, 7.22, 2.44], [-4.46, 5.78, 3.14], [-2.23, 9.58, 3.77], [-4.45, 8.14, 4.48], [-2.23, 6.7, 5.12], [-4.46, 5.27, 5.8], [-2.23, 9.04, 6.48], [-4.45, 7.62, 7.13], [-2.23, 6.16, 7.81], [-4.46, 9.99, 8.45], [-2.22, 8.52, 9.19], [-4.48, 7.11, 9.76], [-2.23, 5.43, 10.45], [-4.53, 9.43, 10.99], [-2.22, 9.41, 12.37], [-4.45, 6.72, 12.34], [-4.56, 9.54, 13.63], [-2.22, 5.78, 14.1], [-4.46, 7.17, 14.86], [-2.22, 8.6, 15.48], [-4.46, 10.01, 16.2], [-2.22, 6.2, 16.82], [-4.45, 7.61, 17.5], [-2.22, 9.02, 18.16], [-4.46, 10.44, 18.84], [-2.23, 6.63, 19.51], [-4.45, 8.04, 20.17], [-2.23, 9.46, 20.85], [-4.46, 5.64, 21.49], [-2.23, 7.06, 22.2], [-4.46, 8.46, 22.83], [-2.23, 9.9, 23.52], [2.23, 2.0, 2.44], [0.0, 0.56, 3.14], [2.23, 4.35, 3.77], [0.0, 2.92, 4.47], [2.23, 1.48, 5.12], [0.01, 0.04, 5.79], [2.23, 3.83, 6.46], [0.02, 2.4, 7.12], [2.24, 0.95, 7.82], [0.02, 4.74, 8.46], [2.24, 3.31, 9.16], [0.05, 1.88, 9.77], [2.22, 0.41, 10.62], [0.03, 4.19, 11.0], [2.18, 2.86, 12.59], [-0.1, 1.45, 12.31], [0.01, 4.3, 13.56], [2.24, 0.51, 14.09], [0.02, 1.96, 14.84], [2.21, 3.34, 15.49], [0.02, 4.78, 16.16], [2.23, 0.96, 16.82], [0.0, 2.39, 17.51], [2.23, 3.79, 18.17], [0.0, 5.21, 18.83], [2.23, 1.4, 19.51], [0.0, 2.81, 20.17], [2.23, 4.23, 20.85], [0.0, 0.41, 21.5], [2.23, 1.84, 22.2], [-0.0, 3.23, 22.83], [2.23, 4.67, 23.52], [2.23, 7.22, 2.44], [0.0, 5.78, 3.14], [2.23, 9.58, 3.77], [-0.0, 8.14, 4.48], [2.23, 6.7, 5.12], [0.0, 5.27, 5.8], [2.22, 9.06, 6.46], [-0.0, 7.61, 7.14], [2.22, 6.18, 7.82], [0.01, 9.99, 8.45], [2.22, 8.54, 9.16], [0.02, 7.1, 9.76], [2.24, 5.63, 10.62], [0.08, 9.43, 10.99], [2.29, 8.09, 12.6], [0.01, 6.72, 12.34], [0.12, 9.54, 13.63], [2.23, 5.74, 14.09], [0.02, 7.17, 14.86], [2.26, 8.56, 15.49], [0.02, 10.01, 16.2], [2.24, 6.18, 16.82], [0.01, 7.6, 17.5], [2.24, 9.02, 18.17], [0.01, 10.44, 18.84], [2.23, 6.63, 19.51], [-0.0, 8.04, 20.17], [2.23, 9.46, 20.85], [0.0, 5.64, 21.49], [2.23, 7.06, 22.2], [0.0, 8.46, 22.83], [2.23, 9.89, 23.53], [6.68, 7.22, 2.44], [4.45, 5.78, 3.14], [6.68, 9.58, 3.77], [4.45, 8.14, 4.47], [6.69, 6.7, 5.12], [4.45, 5.26, 5.79], [6.68, 9.05, 6.46], [4.44, 7.62, 7.12], [6.68, 6.18, 7.78], [4.44, 9.97, 8.46], [6.68, 8.48, 9.12], [4.41, 7.11, 9.77], [6.69, 5.79, 10.38], [4.43, 9.41, 11.0], [6.69, 8.15, 12.64], [4.57, 6.68, 12.31], [4.46, 9.53, 13.56], [6.69, 5.84, 14.33], [4.45, 7.19, 14.85], [6.69, 8.63, 15.49], [4.46, 10.01, 16.16], [6.69, 6.2, 16.87], [4.46, 7.61, 17.51], [6.69, 9.03, 18.16], [4.46, 10.44, 18.84], [6.68, 6.63, 19.52], [4.46, 8.04, 20.17], [6.69, 9.46, 20.85], [4.45, 5.64, 21.5], [6.68, 7.06, 22.2], [4.46, 8.46, 22.83], [6.68, 9.9, 23.52], [-2.22, 7.24, 11.82]]}, "run_times": ["search for forms and paths on the learned potential PET-MAD, 35 runs (127 to 153 atoms): 2 to 2,067 s each on 8 vCPUs (AMD EPYC, AMD EPYC 9755, Intel Xeon).", "search for forms and paths on the learned potential PET-MAD, 3 runs (151 to 153 atoms): 42 to 6,679 s each on 16 vCPUs (AMD EPYC, AMD EPYC 9755).", "force constants on the learned potential PET-MAD, from which DFT's optimiser starts, 30 runs (151 to 153 atoms): 34 to 307 s each on 8 vCPUs (AMD EPYC, AMD EPYC 9755, Intel Xeon).", "r²SCAN relaxations of forms, paths and saddles in the DFT code, 33 runs (151 to 153 atoms): 12 to 291 s each on one H100.", "r²SCAN single point, with a search for lower electronic states, in the DFT code, 32 runs (127 to 153 atoms): 32 to 58 s each on one H100.", "PBEsol stresses of the perfect crystal, for its lattice, in the DFT code (1 atoms): 5 s on 16 vCPUs (AMD EPYC).", "PBEsol single point, with a search for lower electronic states, in the DFT code, 14 runs (127 to 153 atoms): 20 to 29 s each on one H100.", "RPBE stresses of the perfect crystal, for its lattice, in the DFT code (1 atoms): 4 s on 16 vCPUs (AMD EPYC).", "RPBE single point, with a search for lower electronic states, in the DFT code, 14 runs (127 to 153 atoms): 16 to 26 s each on one H100.", "r²SCAN single point, with a search for lower electronic states, in the DFT code (152 atoms): 46 s on one H200.", "PBEsol single point, with a search for lower electronic states, in the DFT code (152 atoms): 27 s on one H200.", "RPBE single point, with a search for lower electronic states, in the DFT code (152 atoms): 24 s on one H200.", "r²SCAN relaxations of forms, paths and saddles in the DFT code, 7 runs (127 to 129 atoms): 489 to 1,175 s each on 8 vCPUs (AMD EPYC 9755).", "r²SCAN single point, with a search for lower electronic states, in the DFT code (128 atoms): 265 s on 16 vCPUs (AMD EPYC).", "PBEsol single point, with a search for lower electronic states, in the DFT code (128 atoms): 143 s on 16 vCPUs (AMD EPYC).", "RPBE single point, with a search for lower electronic states, in the DFT code (128 atoms): 108 s on 16 vCPUs (AMD EPYC)."]}